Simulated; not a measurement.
{"formula": "YbU(BO3)2", "space_group": "R-3", "property": "electric field gradients and quadrupole couplings", "method": {"name": "r²SCAN+U (U = 1 eV on uranium)", "program": "dft", "known_error": "In our tests on 74 crystals, none a known magnet or with a U, 83 quadrupole couplings lay typically 10% from the measured ones, but small ones can be far off, and in four salts with nearly degenerate d orbitals Fe's Mössbauer splittings were mostly 1.6 to 3 times too large."}, "notes": ["The gradients are for atoms at rest. Vzz is the tensor's principal value of largest size. A coupling is the size of eQVzz/h, for the isotope's tabulated quadrupole moment Q (Stone, IAEA, INDC(NDS)-0833, 2021).", "Spin–orbit coupling is left out, which can move the gradients at and beside Yb and U. In our tests it moved some heavy elements' by next to nothing, and Bi's in Bi₂Se₃ by over half.", "The remaining notes are on the crystal's structure and ground state.", "r²SCAN binds trivalent Yb too weakly, by about 0.6 eV for each Yb atom beyond its usual error, and divalent YbCl₂ by 0.4, in our tests against measurement. It also puts Yb's filled 4f levels too high, which narrows the gap of a compound of divalent Yb or closes it.", "The ground state's moments on uranium are the spins alone, without the orbital moments that spin–orbit coupling brings. The real moments on uranium, and their order, may be quite different, or they may vanish.", "r²SCAN+U can choose the wrong magnetic order, or give one to a crystal that really has none."], "caution": "Some of these results are doubtful; see the notes after them.", "values": {"sites": {"Yb": {"Vzz_1e21_V_per_m2": null}, "U": {"Vzz_1e21_V_per_m2": null}, "B": {"Vzz_1e21_V_per_m2": 2.69, "asymmetry": 0.03, "Vzz_axis": "along c", "isotope": "11B", "quadrupole_coupling_size_MHz": 2.64, "highest_NQR_line_MHz": 1.32}, "O": {"Vzz_1e21_V_per_m2": -5.52, "asymmetry": 0.86, "isotope": "17O", "quadrupole_coupling_size_MHz": 3.42, "highest_NQR_line_MHz": 0.924}}}, "structure": {"cell": {"a": 5.042, "c": 17.065}, "sites": [["Yb", "3a", 0, 0, 0], ["U", "3b", 0, 0, 0.5], ["B", "6c", 0, 0, 0.2513], ["O", "18f", -0.0077, 0.2694, 0.2505]], "relaxed_in": "r²SCAN+U (U = 1 eV on uranium)", "starting_structure": "a calculated one from the Alexandria database"}, "ground_state": {"method": "r²SCAN+U", "program": "dft", "energy_above_hull_meV_per_atom": 2, "magnetic_order": "ferrimagnetic", "kind_of_order_is_decided_in_this_method": false}, "notes_on_the_results": {"notes": ["In 10²¹ V/m², Vzz comes out as −10.3 (asymmetry 0.17) at Yb and −20.4 (asymmetry 0.17) at U. That isn't given as a value, since the f shell may be partly filled, and this calculation can't be relied on for which of its orbitals are filled.", "By Löwdin's projections, B's p orbital along the axis of Vzz holds 0.52 electrons, and the two across it 0.64 each on average. These counts move charge from anions to cations, so they compare only between sites with like neighbours, and to about 0.03 electron. In our tests an imbalance of under 0.2 electron followed the gradient poorly.", "At O, a coarser mesh of k-points may change the gradient by up to a quarter, or by 0.04 × 10²¹ V/m² where it is small.", "The gradients are those of the magnetic state, whose order, uneven filling of the orbitals or slight distortion can give a site a gradient or an asymmetry that the structure's symmetry forbids. Where it makes a site's atoms differ, the largest is given. Vzz runs from −5.52 to −5.27 at O. An NQR line leaves out the hyperfine field of that order, which would split it.", "Where the asymmetry is near 1, Vzz's sign and axis say little.", "The remaining notes are on the crystal's structure and ground state.", "The magnetic order is undecided, since the lowest states are too close to rank with confidence.", "A distortion to a lower symmetry strains the crystal by up to 0.3% and shifts atoms by up to 0.02 Å, which is averaged out in the structure that is given.", "The electrons with a U may settle in several states, and this is the lowest that a search found in this cell.", "The crystal comes out as a metal with its U, which suits insulators: a U favours moments, and an order of charges or orbitals that would open a gap can be missed.", "A further run with spin–orbit coupling ended with markedly other moments than the ground state's, which may or may not be the coupling's doing."]}, "run_times": {"this_property": ["r²SCAN+U single point with electric field gradients, 2 runs (10 atoms, spin-polarised): 11 min (1,690 k-points) and 20 min (3,328 k-points) on 16 vCPUs (Intel Xeon).", "r²SCAN+U single point (10 atoms, 770 k-points, spin-polarised): 6.7 min on 16 vCPUs (Intel Xeon).", "Together these used 10 vCPU-hours."]}}